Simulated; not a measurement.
{"formula": "Ga2O3", "space_group": "Pna2_1", "property": "phonon spectrum", "method": {"name": "harmonic phonons by finite displacements in r²SCAN", "program": "The DFT code for the forces and phonopy 4.13 for the interpolation, with our own scripts for the force constants and sums", "known_error": "In our tests of r²SCAN on insulators without moments, the highest optical frequency at Γ, without any longitudinal shift, was typically 1.3% from the measured one (91 crystals) and the entropy at 298 K 1.2% (62), with nine in ten within about 6 and 4%, but one soft polar mode was 30% too low."}, "notes": ["The force constants are from frozen waves at 8 distinct wavevectors, on a superlattice that is at least 10 Å across.", "The LO–TO splitting is from Born charges and ε∞ found by perturbation theory with r²SCAN.", "The optical frequencies at Γ are without the shift of the longitudinal modes.", "The sums over the modes are given whether or not the crystal survives to each temperature, and leave out anharmonicity and thermal expansion.", "An instability between the calculated wavevectors could be missed, as could a weak one to a uniform strain.", "The Debye temperature is that of a Debye spectrum with the same mean frequency, and can lie far from the usual one, which rests on the sound waves.", "The dispersion's lines are in the reciprocal axes of the conventional cell, and run from Γ up to the wave that doubles the primitive cell. A point with * is interpolated, which is least sure for the lowest branches, and can make a real mode imaginary. At ζ = 0 the longitudinal modes have their shift for that direction. Only the lowest and the highest modes are listed, and … stands for the rest.", "Wavevectors q are in the reciprocal axes of the conventional cell.", "The remaining notes are on the crystal's structure and ground state.", "The gap in r²SCAN is typically 20 to 30% too narrow, by our tests."], "caution": "The crystal's structure or ground state is in some doubt; see the notes after the results.", "values": {"has_imaginary_modes": false, "highest_frequency_cm-1": 778, "optical_frequencies_at_gamma_cm-1": [78, 86, 86, 98, 106, 108, 125, 126, 128, 142, 147, 148, 154, 154, 158, 167, 168, 171, 171, 172, 180, 189, 195, 197, 209, 210, 218, 227, 230, 231, 232, 233, 244, 246, 248, 249, 256, 258, 265, 267, 268, 270, 280, 283, 286, 294, 298, 303, 303, 305, 316, 319, 320, 326, 331, 338, 341, 350, 351, 356, 369, 377, 378, 387, 388, 398, 399, 402, 413, 423, 426, 427, 445, 456, 462, 471, 475, 475, 492, 497, 502, 502, 541, 541, 542, 552, 558, 580, 586, 598, 614, 617, 620, 621, 622, 639, 645, 653, 657, 658, 663, 673, 680, 683, 689, 691, 697, 700, 713, 713, 714, 717, 721, 741, 742, 744, 776], "highest_longitudinal_frequency_at_gamma_cm-1": 778, "frequencies_at_zone_boundary_cm-1": {"q = (0, 0, 1/2)": [51, 51, 60, 60, 96, 96, 112, 112, 122, 122, 123, 123, 136, 136, 146, 146, 156, 156, 165, 165, 166, 166, 177, 177, 183, 183, 201, 201, 220, 220, 223, 223, 236, 236, 239, 239, 249, 249, 254, 254, 271, 271, 275, 275, 288, 288, 289, 289, 297, 297, 297, 297, 311, 311, 312, 312, 333, 333, 341, 341, 352, 352, 360, 360, 384, 384, 398, 398, 399, 399, 408, 408, 419, 419, 448, 448, 462, 462, 465, 465, 492, 492, 494, 494, 544, 544, 548, 548, 567, 567, 583, 583, 614, 614, 617, 617, 633, 633, 649, 649, 654, 654, 658, 658, 679, 679, 684, 684, 695, 695, 707, 707, 717, 717, 727, 727, 741, 741, 773, 773], "q = (0, 1/2, 0)": [62, 62, 79, 79, 98, 98, 108, 108, 124, 124, 131, 131, 136, 136, 139, 139, 158, 158, 160, 160, 165, 165, 186, 186, 188, 188, 202, 202, 211, 211, 220, 220, 234, 234, 240, 240, 252, 252, 254, 254, 261, 261, 270, 270, 280, 280, 288, 288, 290, 290, 310, 310, 311, 311, 316, 316, 336, 336, 344, 344, 352, 352, 367, 367, 381, 381, 387, 387, 401, 401, 419, 419, 427, 427, 445, 445, 463, 463, 470, 470, 484, 484, 510, 510, 534, 534, 552, 552, 566, 566, 580, 580, 608, 608, 614, 614, 628, 628, 649, 649, 653, 653, 666, 666, 677, 677, 687, 687, 694, 694, 706, 706, 711, 711, 734, 734, 742, 742, 776, 776], "q = (0, 1/2, 1/2)": [73, 73, 82, 82, 88, 88, 95, 95, 119, 119, 137, 137, 144, 144, 156, 156, 161, 161, 163, 163, 172, 172, 182, 182, 184, 184, 192, 192, 203, 203, 220, 220, 228, 228, 236, 236, 243, 243, 262, 262, 265, 265, 271, 271, 281, 281, 287, 287, 291, 291, 306, 306, 314, 314, 331, 331, 337, 337, 340, 340, 346, 346, 363, 363, 384, 384, 393, 393, 405, 405, 415, 415, 422, 422, 443, 443, 458, 458, 470, 470, 483, 483, 512, 512, 529, 529, 550, 550, 578, 578, 587, 587, 610, 610, 618, 618, 627, 627, 638, 638, 654, 654, 663, 663, 672, 672, 685, 685, 697, 697, 710, 710, 717, 717, 732, 732, 740, 740, 775, 775], "q = (1/2, 1/2, 0)": [78, 78, 92, 92, 121, 121, 122, 122, 129, 129, 136, 136, 143, 143, 152, 152, 158, 158, 162, 162, 165, 165, 172, 172, 182, 182, 183, 183, 221, 221, 221, 221, 227, 227, 234, 234, 248, 248, 249, 249, 255, 255, 265, 265, 275, 275, 280, 280, 298, 298, 304, 304, 316, 316, 320, 320, 333, 333, 343, 343, 350, 350, 356, 356, 378, 378, 394, 394, 404, 404, 420, 420, 437, 437, 441, 441, 462, 462, 476, 476, 493, 493, 494, 494, 539, 539, 543, 543, 571, 571, 573, 573, 609, 609, 620, 620, 631, 631, 634, 634, 644, 644, 651, 651, 686, 686, 688, 688, 707, 707, 711, 711, 732, 732, 735, 735, 742, 742, 748, 748], "q = (1/2, 1/2, 1/2)": [82, 82, 107, 107, 113, 113, 115, 115, 131, 131, 136, 136, 147, 147, 148, 148, 154, 154, 160, 160, 169, 169, 170, 170, 174, 174, 192, 192, 213, 213, 223, 223, 227, 227, 235, 235, 246, 246, 249, 249, 255, 255, 267, 267, 278, 278, 282, 282, 295, 295, 308, 308, 318, 318, 322, 322, 332, 332, 338, 338, 347, 347, 358, 358, 385, 385, 387, 387, 413, 413, 415, 415, 427, 427, 449, 449, 457, 457, 475, 475, 491, 491, 509, 509, 522, 522, 551, 551, 571, 571, 576, 576, 611, 611, 622, 622, 628, 628, 630, 630, 647, 647, 649, 649, 685, 685, 688, 688, 706, 706, 709, 709, 734, 734, 735, 735, 745, 745, 746, 746], "q = (1/2, 0, 0)": [87, 87, 98, 98, 117, 117, 122, 122, 126, 126, 128, 128, 143, 143, 149, 149, 153, 153, 156, 156, 169, 169, 173, 173, 174, 174, 186, 186, 203, 203, 217, 217, 227, 227, 235, 235, 244, 244, 248, 248, 257, 257, 272, 272, 288, 288, 294, 294, 296, 296, 304, 304, 314, 314, 317, 317, 332, 332, 337, 337, 349, 349, 366, 366, 378, 378, 390, 390, 395, 395, 415, 415, 436, 436, 444, 444, 462, 462, 471, 471, 492, 492, 511, 511, 527, 527, 544, 544, 566, 566, 576, 576, 605, 605, 626, 626, 632, 632, 635, 635, 640, 640, 652, 652, 689, 689, 694, 694, 700, 700, 709, 709, 726, 726, 737, 737, 743, 743, 751, 751], "q = (1/2, 0, 1/2)": [90, 90, 90, 90, 118, 118, 118, 118, 129, 129, 129, 129, 147, 147, 147, 147, 156, 156, 156, 156, 169, 169, 169, 169, 180, 180, 180, 180, 218, 218, 218, 218, 230, 230, 230, 230, 240, 240, 240, 240, 267, 267, 267, 267, 288, 288, 288, 288, 303, 303, 303, 303, 314, 314, 314, 314, 338, 338, 338, 338, 354, 354, 354, 354, 385, 385, 385, 385, 408, 408, 408, 408, 441, 441, 441, 441, 466, 466, 466, 466, 495, 495, 495, 495, 538, 538, 538, 538, 573, 573, 573, 573, 616, 616, 616, 616, 631, 631, 631, 631, 648, 648, 648, 648, 689, 689, 689, 689, 704, 704, 704, 704, 733, 733, 733, 733, 748, 748, 748, 748]}, "dispersion_cm-1": {"(ζ, 0, 0)": {"ζ = 0": [0, 0, 0, 78, 86, 98, 104, 106, 108, 125, 126, 128, 142, 147, 148, 154, 154, "…", 741, 742, 744, 754, 778], "ζ = 1/4*": [51, 65, 88, 92, 106, 107, 113, 118, 122, 127, 128, 132, 135, 139, 141, "…", 742, 743, 746, 749, 767], "ζ = 1/2": [87, 87, 98, 98, 117, 117, 122, 122, 126, 126, 128, 128, 143, 143, 149, 149, 153, 153, 156, 156, 169, 169, 173, 173, 174, 174, 186, 186, 203, 203, "…", 709, 709, 726, 726, 737, 737, 743, 743, 751, 751]}, "(0, ζ, 0)": {"ζ = 0": [0, 0, 0, 78, 86, 86, 104, 106, 108, 125, 126, 128, 145, 147, 148, 154, 154, "…", 738, 742, 744, 776, 776], "ζ = 1/4*": [33, 38, 65, 85, 85, 99, 104, 109, 111, 116, 122, 132, 133, 144, 150, "…", 738, 742, 743, 776, 776], "ζ = 1/2": [62, 62, 79, 79, 98, 98, 109, 109, 124, 124, 131, 131, 136, 136, 139, 139, 158, 158, 160, 160, 165, 165, 186, 186, 188, 188, 202, 202, 211, 211, "…", 706, 706, 711, 711, 734, 734, 742, 742, 776, 776]}, "(0, 0, ζ)": {"ζ = 0": [0, 0, 0, 82, 86, 86, 98, 106, 112, 125, 128, 130, 142, 147, 148, 154, 154, "…", 737, 741, 742, 770, 776], "ζ = 1/4*": [26, 32, 62, 73, 80, 90, 103, 107, 112, 125, 125, 135, 136, 141, 146, "…", 734, 741, 742, 771, 775], "ζ = 1/2": [51, 51, 60, 60, 96, 96, 112, 112, 122, 122, 123, 123, 136, 136, 146, 146, 156, 156, 165, 165, 166, 166, 177, 177, 183, 183, 201, 201, 220, 220, "…", 707, 707, 717, 717, 727, 727, 741, 741, 773, 773]}}, "density_of_states": {"bin_width_cm-1": 40, "percent_of_modes": [0, 1, 5, 9, 8, 7, 7, 8, 7, 4, 5, 5, 3, 3, 3, 6, 5, 7, 5, 1]}, "mean_frequency_cm-1": 387, "mean_frequency_by_element_cm-1": {"Ga": 239, "O": 486}, "debye_temperature_of_the_mean_frequency_K": 743, "widest_gap_cm-1": 0, "zero_point_energy_meV_per_atom": 72.0, "vibrational_free_energy_meV_per_atom": {"50 K": 72, "100 K": 71, "200 K": 63, "298 K": 49, "600 K": -31, "1000 K": -191}, "vibrational_entropy_J_per_K_mol_atoms": {"50 K": 0.8, "100 K": 3.7, "200 K": 10.9, "298 K": 17.4, "600 K": 32.1, "1000 K": 44.1}, "isochoric_heat_capacity_J_per_K_mol_atoms": {"50 K": 2.1, "100 K": 6.8, "200 K": 14.2, "298 K": 18.4, "600 K": 22.9, "1000 K": 24.1}, "isochoric_specific_heat_at_298_K_J_per_g_K": 0.49, "mean_on_site_force_constant_N_per_m": {"Ga": 309, "O": 254}, "rms_displacement_along_one_axis_at_298_K_Å": {"Ga": 0.066, "O": 0.075}, "rms_displacement_along_one_axis_at_0_K_Å": {"Ga": 0.036, "O": 0.053}, "rms_displacement_by_axis_at_298_K_Å": {"Ga": {"a": 0.063, "b": 0.067, "c": 0.067}, "O": {"a": 0.072, "b": 0.076, "c": 0.078}}}, "measured": ["Measured on Ga2O3 (C2/m): Debye temperature 738 K.", "Measured on Ga2O3 (C2/m): Debye temperature 562 K (single crystal, from elastic constants measured by resonant ultrasound spectroscopy).", "Measured on Ga2O3 (rhombic): heat capacity 92.1 J/(mol K) (298 K).", "Measured on Ga2O3 (C2/m): heat capacity 92.15 J/(mol K) (298.15 K).", "Measured on Ga2O3 (C2/m): heat capacity 91.2 J/(mol K) (298.15 K).", "Measured on Ga2O3 (orthorhombic kappa (epsilon), Pna21): highest zone-centre phonon 782.3 cm⁻¹ (film, 293 K, polarized micro-Raman).", "Measured on Ga2O3 (β, monoclinic, C2/m): standard entropy 85 J/(mol K).", "Measured on Ga2O3 (C2/m): standard entropy 84.97 J/(mol K) (298 K).", "Measured on Ga2O3 (β, monoclinic, C2/m): standard entropy 17 J/(K·mol of atoms)."], "structure": {"cell": {"a": 5.043, "b": 8.671, "c": 9.285}, "sites": [["Ga", "4a", 0.1788, 0.0319, 0], ["Ga", "4a", 0.1785, 0.3483, 0.2023], ["Ga", "4a", 0.1875, 0.6617, 0.013], ["Ga", "4a", 0.1922, 0.3493, 0.7907], ["O", "4a", 0.021, 0.1675, 0.1422], ["O", "4a", 0.0221, 0.4881, 0.637], ["O", "4a", 0.0272, 0.8247, 0.1306], ["O", "4a", 0.1509, 0.0019, 0.4075], ["O", "4a", 0.1508, 0.6708, 0.375], ["O", "4a", 0.1536, 0.3409, 0.4018]], "relaxed_in": "r²SCAN", "starting_structure": "a calculated one from the Materials Cloud three-dimensional crystals database, as copied in the data set Massive Atomic Diversity"}, "ground_state": {"method": "r²SCAN", "program": "dft", "energy_above_hull_meV_per_atom": 16, "magnetic_order": "none"}, "notes_on_the_results": {"notes": ["The zone's boundary is listed only where a wave doubles the cell. The softest mode there has 75% of its kinetic energy on Ga and 25% on O, and moves the atoms mostly along a.", "The spectrum has no gap wider than 6 cm⁻¹.", "The remaining notes are on the crystal's structure and ground state.", "The crystal lies 16 meV per atom above another structure of this formula, a measured one (COD 2004987) in space group C2/m."]}, "run_times": {"this_property": ["r²SCAN single point, 272 runs: from 15 s (40 atoms, 64 k-points) to 84 s (80 atoms, 32 k-points) on 16 vCPUs (AMD EPYC), summing to 3.5 h.", "r²SCAN DFPT permittivity and Born charges with their ground state (40 atoms, 24 k-points, further k-points of its own for the field's response): 74 s on 16 vCPUs (AMD EPYC).", "phonopy, phonon spectrum and thermal properties from given force constants (40 atoms): 11 s on 4 vCPUs (AMD EPYC).", "phonopy, phonon density of states from given force constants (40 atoms): 4 s on 4 vCPUs (AMD EPYC).", "phonopy, phonon dispersion from given force constants (40 atoms): 3 s on 4 vCPUs (AMD EPYC).", "Together these used 56 vCPU-hours."]}}